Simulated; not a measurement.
{"formula": "MgGe2Se3", "space_group": "Immm", "property": "Seebeck coefficient against doping and temperature", "of": {"carriers": "electrons"}, "method": {"name": "Boltzmann equation at a constant relaxation time, on r²SCAN's bands with spin–orbit coupling", "program": "The DFT code and BoltzTraP2 26.3.1", "known_error": "In our tests on 18 doped crystals with gaps under 1 eV in r²SCAN, it missed 76 measured coefficients by 24 μV/K in the median, and nine in ten by under 100."}, "notes": ["BoltzTraP2 interpolated the bands from 770 k-points that symmetry leaves distinct, and misses further points near the edges by about 6 meV.", "Each mass is that of one parabolic band with as many electrons and the same conductivity or Seebeck coefficient. Those are of the electrons alone, and count the undoped crystal's own among them.", "While one sign of carrier conducts, the coefficient depends on how the relaxation time changes with energy, and not on its length. The second set of values has scattering in proportion to the density of states, which in doped crystals missed measurements by more, nearly always falling short, and sometimes had the wrong sign.", "The highest power factor is sought among the dopings of 10¹⁷ to 10²¹ per cm³ that give the coefficient the carriers' own sign, and leave the Fermi level within 0.5 eV of the gap.", "Doping only moves the Fermi level in the static crystal's bands, which is crude at 10²¹ per cm³. Phonon drag and polarons are left out, and whether the crystal can be so doped or so heated isn't calculated."], "caution": "Some of these results are doubtful; see the notes after them.", "structure": {"cell": {"a": 3.962, "b": 5.588, "c": 11.849}, "sites": [["Mg", "2a", 0, 0, 0], ["Ge", "4i", 0, 0, 0.335], ["Se", "2d", 0.5, 0, 0.5], ["Se", "4j", 0.5, 0, 0.1613]], "relaxed_in": "r²SCAN", "starting_structure": "a calculated one from the Alexandria database"}, "values": {"net_doping_per_cm3": [1e+18, 1e+19, 1e+20, 1e+21], "seebeck_coefficient_microvolt_per_K": {"300 K": [-471, -287, -145, -53], "600 K": [-611, -419, -236, -96], "900 K": [-281, -476, -298, -135]}, "seebeck_coefficient_with_scattering_by_density_of_states_microvolt_per_K": {"300 K": [-345, -161, -57, -13], "600 K": [-472, -291, -126, -35], "900 K": [148, -322, -189, -60]}, "seebeck_coefficient_by_axis_microvolt_per_K": {"a": {"300 K": [-455, -274, -152, -74], "600 K": [-634, -447, -271, -133], "900 K": [-98, -510, -347, -181]}, "b": {"300 K": [-474, -290, -143, -47], "600 K": [-606, -412, -228, -85], "900 K": [-334, -467, -285, -119]}, "c": {"300 K": [-431, -257, -190, -84], "600 K": [-671, -489, -315, -147], "900 K": [-88, -540, -378, -192]}}, "conductivity_over_relaxation_time_1e18_per_ohm_m_s": {"300 K": [0.18, 1.8, 16, 120], "600 K": [0.15, 1.5, 14, 110], "900 K": [0.29, 1.3, 12, 99]}, "conductivity_over_relaxation_time_by_axis_1e18_per_ohm_m_s": {"a": {"300 K": [0.043, 0.41, 3.5, 37], "600 K": [0.037, 0.36, 3.5, 37], "900 K": [0.11, 0.38, 3.7, 38]}, "b": {"300 K": [0.48, 4.7, 44, 280], "600 K": [0.39, 3.9, 37, 260], "900 K": [0.68, 3.2, 30, 230]}, "c": {"300 K": [0.023, 0.21, 1.6, 30], "600 K": [0.022, 0.22, 2.2, 31], "900 K": [0.084, 0.27, 2.7, 32]}}, "undoped_seebeck_coefficient_microvolt_per_K": {"600 K": -59, "900 K": -47}, "undoped_seebeck_coefficient_with_scattering_by_density_of_states_microvolt_per_K": {"600 K": 368, "900 K": 284}, "undoped_seebeck_coefficient_by_axis_microvolt_per_K": {"a": {"600 K": 189, "900 K": 165}, "b": {"600 K": -144, "900 K": -121}, "c": {"600 K": 332, "900 K": 166}}, "undoped_conductivity_over_relaxation_time_1e18_per_ohm_m_s": {"600 K": 0.015, "900 K": 0.27}, "undoped_conductivity_over_relaxation_time_by_axis_1e18_per_ohm_m_s": {"a": {"600 K": 0.005, "900 K": 0.12}, "b": {"600 K": 0.035, "900 K": 0.59}, "c": {"600 K": 0.0044, "900 K": 0.092}}, "undoped_carriers_of_each_sign_per_cm3": {"600 K": 4.8e+16, "900 K": 1e+18}, "fermi_level_above_the_conduction_band_bottom_eV": {"300 K": [-0.06, 0.0, 0.09, 0.25], "600 K": [-0.21, -0.09, 0.04, 0.24], "900 K": [-0.35, -0.21, -0.03, 0.21]}, "conductivity_mass_in_electron_masses": {"300 K": [0.16, 0.16, 0.17, 0.24], "600 K": [0.19, 0.19, 0.2, 0.26], "900 K": [0.22, 0.23, 0.23, 0.28]}, "seebeck_mass_in_electron_masses": {"300 K": [0.84, 0.92, 1.2, 1.8], "600 K": [1.3, 1.3, 1.4, 1.7], "900 K": [1.5, 1.5, 1.6, 1.8]}, "highest_power_factor_over_relaxation_time_1e10_W_per_m_K2_s": {"300 K": 36, "600 K": 110, "900 K": 180}, "doping_at_that_power_factor_per_cm3": {"300 K": 2e+20, "600 K": 5e+20, "900 K": 9e+20}, "seebeck_coefficient_at_that_power_factor_microvolt_per_K": {"300 K": -115, "600 K": -128, "900 K": -144}, "gap_of_these_bands_eV": 0.68}, "ground_state": {"method": "r²SCAN", "program": "dft", "energy_above_hull_meV_per_atom": 106, "magnetic_order": "none"}, "notes_on_the_results": {"notes": ["The undoped crystal's own electrons and holes change the coefficient by 10 μV/K or more up to 10¹⁹ per cm³ at 900 K, and the second set's often at heavier doping and lower temperature too. Those values hang on the gap, and on giving electrons and holes the same relaxation time. r²SCAN usually makes a gap too narrow. HSE06 gives these bands a gap of 0.88 eV.", "The bands have a gap of 0.68 eV, against a gap of 0.69 eV without spin–orbit coupling.", "Within 0.3 eV of their bottom, the conduction bands have minima at the zone-boundary point k = (0.5, 0.5, 0) (2 valleys), at a point near k = (0, 0.57, 0.16) (4 valleys, 0.07 eV higher), at a point near k = (0.33, 0, 1) (2 valleys, 0.12 eV higher), at a point near k = (0, 0.43, 0.01) (2 valleys, 0.13 eV higher) and further off at other points. Here k is in the reciprocal axes of the conventional cell. Valleys with a barrier of under 15 meV between them count as one.", "The undoped values hang on the gap, and the coefficient above all on the assumption that electrons and holes have the same relaxation time. At 600 and 900 K the two sets disagree even in its sign, so the bands alone don't settle it. At 600 K they hold only for a perfect crystal, since a real one's defects can outnumber so few carriers. At 300 K the gap is too wide for the sums to give them.", "The values without an axis are for grains of all orientations side by side. It can conduct under 5% as well along c as it does at best, so the coefficient there is of little use, and a few carriers of the other sign can set it.", "The remaining notes are on the crystal's structure and ground state.", "At its size, the gap in r²SCAN is typically 20 to 40% too narrow, by our tests, and can be under half the real one."]}, "run_times": {"this_property": ["r²SCAN+SOC single point with band energies, 4 runs (6 atoms, 144 k-points): from 15 s (bands at 65 k-points) to 59 s (bands at 266 k-points) on 16 vCPUs (Intel Xeon), summing to 2.2 min.", "BoltzTraP2, band interpolation and Boltzmann transport (6 atoms, 6 bands, 770 irreducible k-points): 29 s on 4 vCPUs (AMD EPYC).", "BoltzTraP2, band interpolation and search for valleys (6 atoms, 6 bands, 770 irreducible k-points): 28 s on 4 vCPUs (AMD EPYC).", "Together these used 39 vCPU-minutes."]}}